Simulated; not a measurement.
{"formula": "Ba8Bi4OF2", "space_group": "I4/mmm", "property": "band gap under pressure", "method": {"name": "r²SCAN+rVV10, from cells of slightly less and more volume with the shape and atoms relaxed, at 0 K", "program": "dft", "known_error": "In our tests of r²SCAN on nine mostly stiff crystals without moments, the gap's dE/d ln V was on average 1.0 eV from the measured one and its dE/dP 7 meV per GPa, though a soft crystal's error per GPa can be many times that."}, "notes": ["The remaining notes are on the crystal's structure and ground state.", "Without spin–orbit coupling, the gap in r²SCAN+rVV10 of a compound of Pb, Bi or Po can be far wider than the real one, as it is in PbTe and Bi₂Te₃.", "With spin–orbit coupling a gap in r²SCAN+rVV10 is usually too narrow, so it needn't be nearer the real one than the gap without."], "caution": "Some of these results are doubtful; see the notes after them.", "values": {"gap_slope_with_pressure_meV_per_GPa": -45.7, "gap_slope_with_log_volume_eV": 1.72, "least_direct_gap_slope_with_log_volume_eV": 1.72, "hydrostatic_bulk_modulus_GPa": 37.6}, "structure": {"cell": {"a": 5.23, "c": 38.302}, "sites": [["Ba", "4c", 0, 0.5, 0], ["Ba", "4d", 0, 0.5, 0.25], ["Ba", "4e", 0, 0, 0.0836], ["Ba", "4e", 0, 0, 0.3404], ["Bi", "4e", 0, 0, 0.1787], ["Bi", "4e", 0, 0, 0.4329], ["O", "2a", 0, 0, 0], ["F", "4e", 0, 0, 0.2714]], "relaxed_in": "r²SCAN+rVV10", "starting_structure": "a calculated one, made by putting other elements into a structure from the Materials Project or the Crystallography Open Database and relaxing it with the learned potential PET-OMat"}, "ground_state": {"method": "r²SCAN+rVV10", "program": "dft", "energy_above_hull_meV_per_atom": 7, "band_gap_eV": 0.52, "band_gap_with_spin_orbit_eV": 0.0, "magnetic_order": "none"}, "notes_on_the_results": {"notes": ["With 2% less and more volume (steps of 0.02 in ln V), and the shape and atoms relaxed, the pressure changes by +0.79 and −0.72 GPa, which is a bulk modulus of 37.6 GPa. Each 1% of volume changes a by 0.33% and c by 0.34%.", "The r²SCAN+rVV10 gap changes by −35 meV when squeezed and by +34 meV when stretched, so dE/d ln V is 1.72 eV and dE/dP is −45.7 meV per GPa.", "The gap stays direct, so the least direct gap has nearly the same slope.", "Spin–orbit coupling closes the gap in r²SCAN+rVV10, so these values, which leave it out, may be far off."]}, "run_times": {"this_property": ["r²SCAN+rVV10 relaxation in a fixed cell, 5 runs (15 atoms, 81 k-points): from 11 s (1 step) to 28 s (4 steps) on 16 vCPUs, summing to 1.7 min.", "r²SCAN+rVV10 single point with band energies, 3 runs (15 atoms, 49 k-points, bands at 24 k-points): 5 to 12 s each on 16 vCPUs (AMD EPYC), summing to 24 s.", "Together these used 33 vCPU-minutes."]}}